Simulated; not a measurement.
{"subject": "A step of wet etching: the Si–C bond of Si(OH)₃–CH₃, attacked in water by HF with H₃O⁺, with 3 further water molecules", "context": "The cluster is a free molecule that stands for one site of a low-k organosilicate, with no lattice to hold it. The etchant is met in acidified HF. Clusters and etchants are crossed systematically, so this needn't be a workable etch, and one step's rate isn't a film's etch rate.", "cluster_smiles": "O[Si:1](O)(O)[CH3:2]", "etchant_smiles": "[FH:3].[OH3+]", "numbered_atoms": "1 is the centre, 2 leaves it, and 3 or an atom like it attacks. Protons on N, O, S and halogens are free to move, so the names are of the starting forms.", "total_charge": 1, "method": {"search": "A learned potential (OrbMol-v2), with a correction for the solvent that we fitted to DFT, searched at random for the complexes, intermediates and saddles, with protons passing directly or by way of the other molecules. It kept only paths on which the named etchant breaks the named bond, though a water may bind the centre too, and which leave the cluster's other bonds whole. So an attack by another of the molecules, on another bond or on a capping group may be faster. Most of that search ran on a quicker network that we taught to copy the potential, which then refined the lowest. All structures are closed shells, so no path by way of radicals, or of the solid's own electrons and holes, was searched.", "structures_and_vibrations": "B3LYP-D4 in PySCF, in a C-PCM continuum of water with SMD's radii (but at least 2 Å for metals), then converged the lowest candidates, followed each saddle downhill to both its ends by relaxations in short steps, and gave the vibrations, by differences of its forces. Its basis is def2-SVP on H to F, and def2-TZVP on heavier atoms without the main groups' f functions, with diffuse functions on N, chalcogens and halogens. Every structure, vibration and energy here is from DFT or beyond. ", "energies": "Final energies are single points by PySCF, in the def2-TZVPD basis with density fitting, in SMD's continuum of water at 25 °C, with SMD18's radii for Br and I and at least 2 Å for each metal. Elements past Kr have def2's scalar-relativistic core potentials, and there is no other relativity, no spin–orbit coupling and no counterpoise correction. The second continuum is C-PCM, with 1.2 times the van der Waals radii (1.32 Å for H, and at least 2.4 Å for metals) and no surface tensions. The values in a vacuum are on the same structures. There most ions with two or more negative charges don't bind their last electrons, which only the basis holds in. CCSD(T) is a composite estimate of its basis limit in a vacuum, with ωB97M-V's solvation energy added: Hartree–Fock in quadruple zeta, MP2's correlation extrapolated from triple and quadruple zeta (both by PySCF), and Psi4's DLPNO-CCSD(T) less its local MP2 in triple zeta, with its normal cut-offs, but for a tight one on pairs and looser ones on triples. The bases are jun-cc-pV(n+d)Z for H, B to F and Al to Cl, cc-pwCVnZ for the d block, and aug-cc-pwCVnZ less its highest diffuse shell for the heavier p block, with core potentials from Cu on. The d block's outer cores and the heavier p block's d shells are correlated, and other cores are frozen. On 14 small reactions of ours, the local approximation was 0.014 eV (0.6% of their mean size) from canonical CCSD(T) on average, and at most 0.04 eV (3%), and bound every complex a little too weakly.", "charges_and_bond_orders": "Charges, Wiberg's bond orders (both in intrinsic atomic orbitals) and frontier levels are ωB97M-V's in SMD. Atoms are numbered by their lines in that point's own structure, and angles are in degrees.", "free_energies": "A free energy adds to each method's energy the zero-point and thermal terms of a rigid rotor and harmonic oscillator, with Grimme's free-rotor entropy for soft modes, at 1 mol/L. Each state is the lowest arrangement that was found for it, with no symmetry number or entropy of conformers, so values are for one bond. Changes of conformer and of hydrogen bonds, the moves of protons away from an intermediate's centre or within the reactants' and products' complexes, and a metal's uptake of water are all taken to be fast.", "barriers_and_rates": "The barrier is the largest rise in free energy along the path, from the separate reactants, their complex, or any intermediate that is reached before that rise's top. B3LYP-D4, with estimated thermal terms, judges which minima off the path are so reached. But where such a minimum seemed deep enough to raise the barrier, and its way in lay within about 30 kJ/mol of that top, ωB97M-V at 25 °C settles it for all methods. Every method's barrier is along the path that is lowest by ωB97M-V, which needn't be its own lowest. Rates are Eyring's, with no tunnelling or recrossing. The continuum is that of pure water at 25 °C at every temperature, which is a rough stand-in for a hot or concentrated bath, and its own entropy is counted in the energy. Bringing molecules together costs a gas's entropy here, so a barrier from the separate reactants probably grows too fast with temperature, by roughly 15 kJ/mol in 100 K, and these rates give no reliable activation energy."}, "known_errors": "These calculations missed their check against measurements, in every method. On 31 measured rates of molecules in water, ωB97M-V's barriers are 13 kJ/mol (17%) off on average, which is over a hundredfold in rate. It orders 49 of 53 clearly different pairs of molecules' rates rightly, but its differences are about as far off as the measured ones are large. Against 19 etch rates of Si, Ge and their compounds, each taken as one site's barrier, it's 27 kJ/mol (30%) off, and orders only 16 of 21 clear pairs rightly, so it doesn't predict selectivities. Its 22 activation energies are 30 kJ/mol (51%) too low on average. No molecule tested an oxidation, fluoride's attack on Si, or any bond of Si or Ge but Si–O, and nothing tested HfO₂, ZrO₂, a low-k film or any III–V compound but AlN. In our own tests, three new searches in place of the one, with an earlier and less thorough way of following them up, moved 102 barriers by 4 kJ/mol (6%) on average, 13 of them by over 10, and by at most 26. Converging and vibrating the structures again in a triple-zeta basis on every atom moved 21 smaller cases' barriers by 1.2 kJ/mol (1.4%) on average, and by at most 4. The forces leave out the grid's response. Adding it, on a finer grid, moved 34 structures' free energies by 0.3 kJ/mol on average (0.4% of a typical barrier), and by at most 3.", "separate_reactants": {"about": "The zero of every level is the cluster alone at 1 mol/L, and the etchant together with its waters at 1 mol/L, each in the continuum. That leaves out the coming together of HF and H₃O⁺ from a dilute bath, whose free energy is +21 kJ/mol by ωB97M-V at 1 mol/L, from three waters round each.", "cluster": {"centre": "Si2", "centre's_charge": 1.86, "centre's_neighbours": [{"atoms": "Si2–C1", "group": "CH₃, which leaves", "length_ang": 1.842, "bond_order": 0.79, "charge": -0.95}, {"atoms": "Si2–O3", "group": "OH", "length_ang": 1.65, "bond_order": 0.74, "charge": -0.92, "hydrogen_bonds_accepted": 0, "angle_from_the_leaving_atom": 114}, {"atoms": "Si2–O4", "group": "OH", "length_ang": 1.65, "bond_order": 0.74, "charge": -0.92, "hydrogen_bonds_accepted": 0, "angle_from_the_leaving_atom": 114}, {"atoms": "Si2–O5", "group": "OH", "length_ang": 1.651, "bond_order": 0.75, "charge": -0.92, "hydrogen_bonds_accepted": 0, "angle_from_the_leaving_atom": 106}], "highest_filled_eV": -11.13, "lowest_empty_eV": 0.699}, "etchant_with_its_waters": {"molecules": "HF + H₃O⁺ + 3 H₂O", "highest_filled_eV": -12.274, "imaginary_modes_counted_as_real_per_cm": ["30i"]}}, "mechanism": "associative: the centre takes a new group, and the bond breaks afterwards", "lowest_path_found": [{"point": "the reactants' complex", "molecules": "SiCH₆O₃ + F⁻ + 2 H₃O⁺ + 2 H₂O", "free_energy_at_25_C_kJ_per_mol": {"ωB97M-V": 22.4, "PBE0-D3(BJ)": 15.7, "r²SCAN-D4": 16.9, "LC-ωPBE-D3(BJ)": 23.0, "CCSD(T)": 25.0, "ωB97M-V in C-PCM": 20.6}, "energy_without_thermal_terms_by_ωB97M-V_kJ_per_mol": -45.3, "centre": "Si2", "centre's_charge": 1.86, "centre's_neighbours": [{"atoms": "Si2–C5", "group": "CH₃, which leaves", "length_ang": 1.836, "bond_order": 0.83, "charge": -0.94}, {"atoms": "Si2–O1", "group": "OH", "length_ang": 1.669, "bond_order": 0.69, "charge": -0.87, "hydrogen_bonds_accepted": 1, "angle_from_the_leaving_atom": 113}, {"atoms": "Si2–O3", "group": "OH", "length_ang": 1.624, "bond_order": 0.81, "charge": -0.92, "hydrogen_bonds_accepted": 0, "angle_from_the_leaving_atom": 112}, {"atoms": "Si2–O4", "group": "OH", "length_ang": 1.67, "bond_order": 0.69, "charge": -0.87, "hydrogen_bonds_accepted": 1, "angle_from_the_leaving_atom": 111}]}, {"point": "saddle 1", "what": "Between the two ends of its descents, Si2–F6 forms, H19 moves from F6 to O8, H22 moves from O8 to O7 and H25 moves from O10 to O3.", "unstable_mode_per_cm": "181i", "that_mode_mostly_changes": ["Si2–F6", "F6–H19"], "free_energy_at_25_C_kJ_per_mol": {"ωB97M-V": 64.7, "PBE0-D3(BJ)": 67.3, "r²SCAN-D4": 60.6, "LC-ωPBE-D3(BJ)": 69.1, "CCSD(T)": 73.1, "ωB97M-V in C-PCM": 69.6}, "energy_without_thermal_terms_by_ωB97M-V_kJ_per_mol": -4.9, "centre": "Si2", "centre's_charge": 1.82, "centre's_neighbours": [{"atoms": "Si2–C5", "group": "CH₃, which leaves", "length_ang": 1.855, "bond_order": 0.8, "charge": -0.93}, {"atoms": "Si2–O1", "group": "OH", "length_ang": 1.651, "bond_order": 0.76, "charge": -0.91, "hydrogen_bonds_accepted": 0, "angle_from_the_leaving_atom": 121}, {"atoms": "Si2–O3", "group": "OH", "length_ang": 1.73, "bond_order": 0.59, "charge": -0.84, "hydrogen_bonds_accepted": 1, "angle_from_the_leaving_atom": 98}, {"atoms": "Si2–O4", "group": "OH", "length_ang": 1.678, "bond_order": 0.69, "charge": -0.88, "hydrogen_bonds_accepted": 1, "angle_from_the_leaving_atom": 119}, {"atoms": "Si2–F6", "group": "F", "length_ang": 2.184, "bond_order": 0.21, "charge": -0.62, "hydrogen_bonds_accepted": 1, "angle_from_the_leaving_atom": 85}], "other_changing_bonds": [{"atoms": "O3–H25", "length_ang": 1.428, "bond_order": 0.25}, {"atoms": "F6–H19", "length_ang": 1.277, "bond_order": 0.29}, {"atoms": "O7–H22", "length_ang": 1.528, "bond_order": 0.19}, {"atoms": "O8–H19", "length_ang": 1.101, "bond_order": 0.53}, {"atoms": "O8–H22", "length_ang": 1.032, "bond_order": 0.64}, {"atoms": "O10–H25", "length_ang": 1.069, "bond_order": 0.58}]}, {"point": "intermediate 1", "what": "an adduct", "molecules": "SiCH₇O₃F + H₃O⁺ + 3 H₂O", "free_energy_at_25_C_kJ_per_mol": {"ωB97M-V": 16.8, "PBE0-D3(BJ)": 24.1, "r²SCAN-D4": 21.6, "LC-ωPBE-D3(BJ)": 24.3, "CCSD(T)": 17.1, "ωB97M-V in C-PCM": 16.6}, "energy_without_thermal_terms_by_ωB97M-V_kJ_per_mol": -55.2, "centre": "Si2", "centre's_charge": 1.84, "centre's_neighbours": [{"atoms": "Si2–C5", "group": "CH₃, which leaves", "length_ang": 1.861, "bond_order": 0.79, "charge": -0.93}, {"atoms": "Si2–O1", "group": "OH", "length_ang": 1.668, "bond_order": 0.73, "charge": -0.92, "hydrogen_bonds_accepted": 0, "angle_from_the_leaving_atom": 122}, {"atoms": "Si2–O3", "group": "OH", "length_ang": 1.695, "bond_order": 0.66, "charge": -0.85, "hydrogen_bonds_accepted": 1, "angle_from_the_leaving_atom": 119}, {"atoms": "Si2–O4", "group": "OH₂", "length_ang": 1.975, "bond_order": 0.34, "charge": -0.71, "hydrogen_bonds_accepted": 0, "angle_from_the_leaving_atom": 88}, {"atoms": "Si2–F6", "group": "F", "length_ang": 1.707, "bond_order": 0.51, "charge": -0.65, "hydrogen_bonds_accepted": 0, "angle_from_the_leaving_atom": 97}]}, {"point": "saddle 2", "what": "Between the two ends of its descents, Si2–C5 breaks, H11 moves from O1 to O10 and H22 moves from O8 to C5.", "unstable_mode_per_cm": "1261i", "that_mode_mostly_changes": ["O8–H22", "C5–H22"], "free_energy_at_25_C_kJ_per_mol": {"ωB97M-V": 157.7, "PBE0-D3(BJ)": 154.7, "r²SCAN-D4": 142.4, "LC-ωPBE-D3(BJ)": 160.4, "CCSD(T)": 165.7, "ωB97M-V in C-PCM": 161.6}, "energy_without_thermal_terms_by_ωB97M-V_kJ_per_mol": 89.8, "centre": "Si2", "centre's_charge": 1.89, "centre's_neighbours": [{"atoms": "Si2–C5", "group": "CH₄, which leaves", "length_ang": 2.042, "bond_order": 0.45, "charge": -0.9}, {"atoms": "Si2–O1", "group": "OH", "length_ang": 1.742, "bond_order": 0.56, "charge": -0.86, "hydrogen_bonds_accepted": 1, "angle_from_the_leaving_atom": 89}, {"atoms": "Si2–O3", "group": "OH", "length_ang": 1.679, "bond_order": 0.69, "charge": -0.86, "hydrogen_bonds_accepted": 1, "angle_from_the_leaving_atom": 123}, {"atoms": "Si2–O4", "group": "OH", "length_ang": 1.667, "bond_order": 0.74, "charge": -0.91, "hydrogen_bonds_accepted": 0, "angle_from_the_leaving_atom": 116}, {"atoms": "Si2–F6", "group": "F", "length_ang": 1.71, "bond_order": 0.51, "charge": -0.64, "hydrogen_bonds_accepted": 0, "angle_from_the_leaving_atom": 85}], "other_changing_bonds": [{"atoms": "O1–H11", "length_ang": 1.455, "bond_order": 0.23}, {"atoms": "C5–H22", "length_ang": 1.345, "bond_order": 0.44}, {"atoms": "O8–H22", "length_ang": 1.301, "bond_order": 0.34}, {"atoms": "O10–H11", "length_ang": 1.051, "bond_order": 0.6}]}, {"point": "the products' complex", "molecules": "SiH₃O₃F + CH₄ + H₃O⁺ + 3 H₂O", "free_energy_at_25_C_kJ_per_mol": {"ωB97M-V": -89.0, "PBE0-D3(BJ)": -79.3, "r²SCAN-D4": -90.0, "LC-ωPBE-D3(BJ)": -78.1, "CCSD(T)": -94.6, "ωB97M-V in C-PCM": -87.1}, "energy_without_thermal_terms_by_ωB97M-V_kJ_per_mol": -150.4, "centre": "Si2", "centre's_charge": 2.01, "centre's_neighbours": [{"atoms": "Si2–C5", "group": "CH₄, which leaves", "length_ang": 3.909, "bond_order": 0, "charge": -0.67}, {"atoms": "Si2–O1", "group": "OH", "length_ang": 1.631, "bond_order": 0.74, "charge": -0.9, "hydrogen_bonds_accepted": 1}, {"atoms": "Si2–O3", "group": "OH", "length_ang": 1.611, "bond_order": 0.8, "charge": -0.93, "hydrogen_bonds_accepted": 0}, {"atoms": "Si2–O4", "group": "OH", "length_ang": 1.623, "bond_order": 0.78, "charge": -0.91, "hydrogen_bonds_accepted": 0}, {"atoms": "Si2–F6", "group": "F", "length_ang": 1.612, "bond_order": 0.62, "charge": -0.59, "hydrogen_bonds_accepted": 0}]}], "barrier": {"at_25_C_kJ_per_mol": {"ωB97M-V": 157.7, "PBE0-D3(BJ)": 154.7, "r²SCAN-D4": 142.4, "LC-ωPBE-D3(BJ)": 160.4, "CCSD(T)": 165.7, "ωB97M-V in C-PCM": 161.6}, "range_over_the_methods_kJ_per_mol": 23.3, "that_range_as_percent_of_ωB97M-V's_barrier": 15, "by_ωB97M-V_it_runs": "from the separate reactants to saddle 2", "its_parts_by_ωB97M-V_kJ_per_mol": {"energy_in_a_vacuum": 53.2, "the_continuum": 36.6, "zero_point_energy": 11.2, "thermal_enthalpy": -2.9, "minus_T_times_entropy": 59.7}, "the_same_rise_by_the_structures'_B3LYP-D4_kJ_per_mol": 172.6}, "rates": [{"celsius": 25, "barrier_by_ωB97M-V_kJ_per_mol": 157.7, "log10_of_the_rate_per_second_with_1_mol_per_L_of_etchant_with_its_parts_together": {"ωB97M-V": -14.8, "PBE0-D3(BJ)": -14.3, "r²SCAN-D4": -12.2, "LC-ωPBE-D3(BJ)": -15.3, "CCSD(T)": -16.2, "ωB97M-V in C-PCM": -15.5}}, {"celsius": 80, "barrier_by_ωB97M-V_kJ_per_mol": 168.9, "log10_of_the_rate_per_second_with_1_mol_per_L_of_etchant_with_its_parts_together": {"ωB97M-V": -12.1, "PBE0-D3(BJ)": -11.7, "r²SCAN-D4": -9.9, "LC-ωPBE-D3(BJ)": -12.5, "CCSD(T)": -13.3, "ωB97M-V in C-PCM": -12.7}}], "another_path": {"mechanism": "dissociative: the bond breaks before the new group binds", "points": ["the reactants' complex", {"point": "saddle 3", "what": "Between the two ends of its descents, Si2–C5 breaks and H22 moves from O8 to C5.", "unstable_mode_per_cm": "554i", "that_mode_mostly_changes": ["O8–H22", "C5–H22"], "free_energy_at_25_C_kJ_per_mol": {"ωB97M-V": 167.2, "PBE0-D3(BJ)": 162.1, "r²SCAN-D4": 156.1, "LC-ωPBE-D3(BJ)": 171.0, "CCSD(T)": 172.3, "ωB97M-V in C-PCM": 162.3}, "energy_without_thermal_terms_by_ωB97M-V_kJ_per_mol": 111.6, "centre": "Si2", "centre's_charge": 1.94, "centre's_neighbours": [{"atoms": "Si2–C5", "group": "CH₄, which leaves", "length_ang": 1.999, "bond_order": 0.43, "charge": -0.92}, {"atoms": "Si2–O1", "group": "OH", "length_ang": 1.605, "bond_order": 0.84, "charge": -0.92, "hydrogen_bonds_accepted": 0, "angle_from_the_leaving_atom": 111}, {"atoms": "Si2–O3", "group": "OH", "length_ang": 1.622, "bond_order": 0.79, "charge": -0.9, "hydrogen_bonds_accepted": 0, "angle_from_the_leaving_atom": 101}, {"atoms": "Si2–O4", "group": "OH", "length_ang": 1.605, "bond_order": 0.83, "charge": -0.92, "hydrogen_bonds_accepted": 0, "angle_from_the_leaving_atom": 108}], "other_changing_bonds": [{"atoms": "C5–H22", "length_ang": 1.245, "bond_order": 0.56}, {"atoms": "O8–H22", "length_ang": 1.491, "bond_order": 0.2}]}, {"point": "intermediate 2", "what": "an intermediate with the bond broken and nothing in its place", "molecules": "SiH₃O₃⁺ + CH₄ + HF + 4 H₂O", "free_energy_at_25_C_kJ_per_mol": {"ωB97M-V": 129.7, "PBE0-D3(BJ)": 131.1, "r²SCAN-D4": 123.8, "LC-ωPBE-D3(BJ)": 140.3, "CCSD(T)": 131.9, "ωB97M-V in C-PCM": 122.6}, "energy_without_thermal_terms_by_ωB97M-V_kJ_per_mol": 85.6, "centre": "Si2", "centre's_charge": 1.99, "centre's_neighbours": [{"atoms": "Si2–C5", "group": "CH₄, which leaves", "length_ang": 3.014, "bond_order": 0.03, "charge": -0.68}, {"atoms": "Si2–O1", "group": "OH", "length_ang": 1.568, "bond_order": 0.97, "charge": -0.89, "hydrogen_bonds_accepted": 0, "angle_from_the_leaving_atom": 96}, {"atoms": "Si2–O3", "group": "OH", "length_ang": 1.575, "bond_order": 0.94, "charge": -0.88, "hydrogen_bonds_accepted": 0, "angle_from_the_leaving_atom": 93}, {"atoms": "Si2–O4", "group": "OH", "length_ang": 1.562, "bond_order": 1.0, "charge": -0.91, "hydrogen_bonds_accepted": 0, "angle_from_the_leaving_atom": 87}], "imaginary_modes_counted_as_real_per_cm": ["36i", "15i"]}, {"point": "saddle 4", "what": "Between the two ends of its descents, Si2–F6 forms and H23 moves from F6 to O9.", "unstable_mode_per_cm": "41i", "that_mode_mostly_changes": ["Si2–F6"], "free_energy_at_25_C_kJ_per_mol": {"ωB97M-V": 135.7, "PBE0-D3(BJ)": 140.0, "r²SCAN-D4": 131.9, "LC-ωPBE-D3(BJ)": 146.3, "CCSD(T)": 137.1, "ωB97M-V in C-PCM": 122.8}, "energy_without_thermal_terms_by_ωB97M-V_kJ_per_mol": 94.2, "centre": "Si2", "centre's_charge": 1.99, "centre's_neighbours": [{"atoms": "Si2–C5", "group": "CH₄, which leaves", "length_ang": 3.084, "bond_order": 0, "charge": -0.69}, {"atoms": "Si2–O1", "group": "OH", "length_ang": 1.568, "bond_order": 0.97, "charge": -0.89, "hydrogen_bonds_accepted": 0, "angle_from_the_leaving_atom": 86}, {"atoms": "Si2–O3", "group": "OH", "length_ang": 1.576, "bond_order": 0.93, "charge": -0.88, "hydrogen_bonds_accepted": 0, "angle_from_the_leaving_atom": 93}, {"atoms": "Si2–O4", "group": "OH", "length_ang": 1.559, "bond_order": 0.99, "charge": -0.91, "hydrogen_bonds_accepted": 0, "angle_from_the_leaving_atom": 92}, {"atoms": "Si2–F6", "group": "FH", "length_ang": 3.205, "bond_order": 0, "charge": -0.55, "hydrogen_bonds_accepted": 0, "angle_from_the_leaving_atom": 153}], "other_changing_bonds": [{"atoms": "F6–H23", "length_ang": 0.978, "bond_order": 0.61}, {"atoms": "O9–H23", "length_ang": 1.535, "bond_order": 0.19}], "other_imaginary_modes_counted_as_real_per_cm": ["51i"]}, "the products' complex"], "barrier_at_25_C_kJ_per_mol": {"ωB97M-V": 167.2, "PBE0-D3(BJ)": 162.1, "r²SCAN-D4": 156.1, "LC-ωPBE-D3(BJ)": 171.0, "CCSD(T)": 172.3, "ωB97M-V in C-PCM": 162.3}}, "net_reaction": {"about": "That bond's reaction with the neutral reagent, between separate molecules in the continuum with no explicit water, each at 1 mol/L but for water, which is pure. Against eight measured equilibria, ωB97M-V's net reactions are 28 kJ/mol (109%) too favourable for the four in which HF replaces a borate's OH, and 6 (47%) off on average for the rest. Against the NBS tables (Wagman et al., J. Phys. Chem. Ref. Data 11, Suppl. 2, 1982), ωB97M-V in SMD hydrates a lone HF 14 kJ/mol (43%) too weakly, and a water 4 kJ/mol (16%) too strongly, which by itself makes the side with HF too high.", "smiles": "C[Si](O)(O)O + F >> C + O[Si](O)(O)F", "free_energy_at_25_C_kJ_per_mol": {"ωB97M-V": -133.4, "PBE0-D3(BJ)": -126.5, "r²SCAN-D4": -139.9, "LC-ωPBE-D3(BJ)": -127.5, "CCSD(T)": -135.2, "ωB97M-V in C-PCM": -139.3}, "energy_without_thermal_terms_by_ωB97M-V_kJ_per_mol": -130.0}, "other_saddles_or_held_points": {"about": "These are the structures' own B3LYP-D4 energies, with no thermal terms, above the reactants' complex. None is on the paths above.", "list": [{"between": ["the reactants' complex", "an adduct"], "is_a_saddle": true, "energy_kJ_per_mol": 73.7, "changing_bonds_ang": ["Si–F 2.17", "O–H 1.03", "F–H 1.17", "O–H 1.55", "O–H 1.18"]}, {"between": ["the products' complex", "an adduct"], "is_a_saddle": true, "energy_kJ_per_mol": 177.2, "changing_bonds_ang": ["O–H 1.02", "Si–C 2.02", "C–H 1.32", "O–H 1.33"]}]}, "starts_in_the_search": 7523, "series": ["Si–CH₃, with OH or F on the centre, in which what changes is the number of F groups on the centre", "Si–CH₃, with OH or OSiH₃ on the centre, in which what changes is the number of OSiH₃ groups on the centre", "Si–CH₃, with OH or CH₃ on the centre, in which what changes is the number of CH₃ groups on the centre", "Si(OH)₃ bound to an organic group, in which what changes is the group that leaves", "Si(OH)₃ bound to a bridging C, in which what changes is the group that leaves", "Si(OH)₃–CH₃ with each etchant"], "structures_ang": {"the separate cluster": ["C -1.303 -0.130 0.599", "Si 0.368 -0.042 -0.171", "O 1.531 -0.867 0.659", "O 0.465 -0.794 -1.636", "O 0.737 1.563 -0.290", "H -1.301 0.343 1.595", "H -1.620 -1.178 0.714", "H -2.048 0.391 -0.025", "H 1.711 -0.606 1.575", "H -0.128 -0.497 -2.342", "H 1.587 1.818 -0.679"], "the reactants' complex": ["O -1.658 1.347 0.531", "Si -1.850 -0.289 0.262", "O -0.888 -1.029 1.341", "O -1.241 -0.637 -1.254", "C -3.599 -0.825 0.412", "F 1.633 2.171 -1.506", "O 1.666 -0.119 1.690", "O 0.856 2.177 0.773", "O 2.873 -1.436 -0.387", "O 1.239 -0.147 -2.015", "H -2.193 1.974 0.018", "H 0.039 -0.725 1.508", "H -1.819 -0.534 -2.027", "H -3.997 -0.573 1.408", "H -4.224 -0.326 -0.346", "H -3.684 -1.914 0.266", "H 1.419 0.890 -1.815", "H 1.267 1.348 1.188", "H 2.211 -0.610 1.028", "H 2.112 -0.210 2.546", "H 1.215 2.219 -0.234", "H -0.124 1.967 0.712", "H 3.813 -1.278 -0.574", "H 2.771 -2.402 -0.369", "H 0.298 -0.359 -1.725", "H 1.863 -0.680 -1.432"], "saddle 1": ["O 1.390 -2.476 -1.548", "Si 0.511 -1.238 -0.898", "O -0.983 -1.578 -1.703", "O -0.086 -1.490 0.650", "C 0.741 0.505 -1.489", "F 2.344 -0.890 0.237", "O 0.077 2.107 1.889", "O 2.409 1.133 1.483", "O -2.000 0.348 1.206", "O -2.855 -0.017 -1.183", "H 2.297 -2.538 -1.211", "H -1.315 -2.488 -1.632", "H 0.595 -1.464 1.340", "H 1.786 0.698 -1.773", "H 0.476 1.215 -0.691", "H 0.097 0.711 -2.356", "H -0.036 2.360 2.819", "H -0.693 1.528 1.677", "H 2.381 0.203 0.895", "H -1.363 -0.413 1.162", "H 2.895 1.804 0.974", "H 1.455 1.497 1.637", "H -2.619 0.147 1.926", "H -2.636 0.235 -0.209", "H -2.076 -0.689 -1.476", "H -2.792 0.789 -1.727"], "intermediate 1": ["O -2.608 -0.165 0.938", "Si -1.583 -1.125 0.037", "O -0.071 -1.492 0.708", "O -0.787 0.615 -0.454", "C -1.851 -1.437 -1.778", "F -2.260 -2.581 0.615", "O 2.562 1.395 1.678", "O -0.072 2.166 1.641", "O 2.231 -0.569 0.111", "O 1.403 0.535 -2.130", "H -3.230 -0.671 1.481", "H 1.321 -0.968 0.378", "H -0.528 1.209 0.301", "H -2.622 -0.751 -2.165", "H -2.178 -2.468 -1.971", "H -0.931 -1.249 -2.353", "H 1.796 1.370 -2.433", "H 1.640 1.737 1.778", "H 2.849 1.138 2.569", "H -0.241 3.115 1.523", "H 2.411 0.216 0.769", "H -0.586 1.913 2.426", "H 2.068 -0.158 -0.792", "H -0.040 0.617 -1.100", "H -0.032 -2.360 1.139", "H 1.340 -0.029 -2.918"], "saddle 2": ["O 0.286 1.526 0.525", "Si 1.702 0.516 0.432", "O 1.449 0.310 -1.215", "O 2.672 1.740 1.015", "C 0.878 -0.710 1.841", "F 2.995 -0.603 0.417", "O -0.738 0.657 -2.800", "O -0.229 -1.866 -0.217", "O -2.800 -1.188 0.245", "O -1.919 1.171 -0.601", "H -1.027 1.318 -0.064", "H 2.099 -0.270 -1.641", "H 3.595 1.490 1.162", "H 1.304 -1.688 2.108", "H -0.147 -0.582 2.218", "H 1.467 0.005 2.451", "H -1.579 0.989 -1.555", "H -0.036 -1.508 -1.102", "H 0.131 0.577 -2.331", "H -0.643 1.404 -3.410", "H -1.198 -1.696 -0.058", "H 0.422 -1.154 0.656", "H -3.500 -1.611 -0.278", "H 0.234 2.104 1.300", "H -2.330 0.319 -0.268", "H -3.089 -1.249 1.171"], "the products' complex": ["O -0.025 1.665 -0.293", "Si -0.063 1.399 -1.902", "O 1.129 0.433 -2.390", "O 0.093 2.750 -2.788", "C -1.077 -2.030 -0.323", "F -1.501 0.746 -2.221", "O 1.735 0.401 1.209", "O -1.960 0.936 1.370", "O -0.018 -0.404 2.832", "O 2.303 -1.341 -0.653", "H -0.815 1.441 0.281", "H 1.522 -0.250 -1.794", "H -0.561 3.461 -2.706", "H -0.802 -2.183 -1.377", "H -2.120 -1.690 -0.262", "H -0.965 -2.976 0.227", "H -0.420 -1.271 0.119", "H 1.075 0.022 1.929", "H 1.159 0.998 0.638", "H 2.012 -0.350 0.590", "H -2.607 0.331 0.972", "H -2.485 1.648 1.772", "H 0.084 -0.054 3.731", "H -0.802 0.057 2.448", "H 1.868 -2.207 -0.579", "H 3.240 -1.531 -0.828"], "saddle 3": ["O 1.989 -0.689 -1.122", "Si 0.768 -1.693 -0.847", "O 1.290 -3.152 -1.324", "O 0.130 -1.758 0.625", "C -0.715 -1.374 -2.149", "F 1.692 1.733 2.464", "O -0.229 0.224 2.402", "O -0.663 1.087 -0.992", "O -2.318 1.387 1.209", "O 1.871 1.816 -0.257", "H 2.013 0.252 -0.793", "H 0.737 -3.938 -1.202", "H 0.017 -0.996 1.252", "H -0.127 -1.548 -3.061", "H -1.250 -2.268 -1.789", "H -1.565 -0.748 -2.494", "H 1.946 1.908 0.718", "H -1.047 0.687 2.069", "H -0.452 -0.140 3.275", "H 0.896 1.120 2.472", "H -1.283 1.186 -0.232", "H -0.599 -0.307 -1.517", "H -3.154 0.893 1.219", "H -2.554 2.300 1.440", "H 0.188 1.504 -0.717", "H 2.420 2.513 -0.649"], "intermediate 2": ["O 1.659 2.258 -1.089", "Si 0.766 0.985 -0.888", "O -0.733 1.163 -1.336", "O 1.392 -0.370 -0.429", "C 0.141 1.503 2.015", "F -1.384 -2.599 -2.426", "O -2.098 -1.728 1.298", "O 4.122 2.461 -0.528", "O -2.465 -0.757 -1.168", "O 0.188 -2.493 -0.053", "H 2.665 2.309 -0.856", "H -1.431 0.427 -1.271", "H 0.860 -1.292 -0.267", "H 0.143 2.288 1.239", "H -0.290 1.956 2.920", "H 1.166 1.167 2.222", "H -0.486 0.651 1.716", "H -2.696 -2.418 1.628", "H -2.475 -1.072 -0.222", "H -2.012 -1.089 2.025", "H 4.687 1.941 -1.124", "H 4.325 2.130 0.363", "H -1.869 -1.864 -1.976", "H -3.376 -0.521 -1.407", "H -0.207 -2.747 -0.910", "H -0.588 -2.287 0.524"], "saddle 4": ["O 1.424 1.843 -1.526", "Si 0.466 0.831 -0.806", "O -0.982 1.390 -0.537", "O 0.965 -0.604 -0.452", "C 1.583 1.990 1.825", "F -1.507 -1.065 -2.475", "O -2.629 -1.995 1.586", "O 3.890 1.470 -1.987", "O -2.892 -0.363 -0.514", "O -0.136 -2.561 0.591", "H 2.424 1.663 -1.706", "H -1.779 0.782 -0.402", "H 0.448 -1.419 -0.006", "H 2.461 1.514 1.364", "H 1.348 2.933 1.312", "H 1.801 2.196 2.883", "H 0.714 1.311 1.798", "H -3.231 -2.753 1.666", "H -2.898 -0.974 0.274", "H -2.643 -1.561 2.455", "H 4.040 0.755 -2.627", "H 4.369 1.196 -1.188", "H -2.129 -0.871 -1.745", "H -3.805 -0.074 -0.670", "H -0.266 -3.254 -0.076", "H -1.034 -2.381 0.966"]}, "run_times": ["search by a learned potential (OrbMol-v2) plus a model of solvation (26 atoms): 834 s on 32 vCPUs (AMD EPYC).", "convergence of saddles, with the descents to their ends, by B3LYP-D4 in C-PCM water, in PySCF, 6 runs (26 atoms): 400 to 1,606 s each on 8 vCPUs (AMD EPYC, Intel Xeon).", "relaxation of the lowest candidates by B3LYP-D4 in C-PCM water, in PySCF, 7 runs (26 atoms): 116 to 468 s each on 8 vCPUs (AMD EPYC, Intel Xeon).", "vibrations by B3LYP-D4 in C-PCM water, in PySCF, 9 runs (26 atoms): 425 to 713 s each on 16 vCPUs (AMD EPYC, Intel Xeon).", "def2-TZVPD single points in PySCF, in four functionals in SMD water, and in ωB97M-V also in C-PCM and a vacuum, 17 runs (2 to 26 atoms): 11 to 926 s each on 4 vCPUs (AMD EPYC, Intel Xeon).", "search by a learned potential (OrbMol-v2) plus a model of solvation, 3 runs (11 to 15 atoms): 84 to 392 s each on 16 vCPUs (AMD EPYC, Intel Xeon).", "relaxation of the lowest candidates by B3LYP-D4 in C-PCM water, in PySCF, 9 runs (2 to 15 atoms): 12 to 165 s each on 4 vCPUs (AMD EPYC, Intel Xeon).", "vibrations by B3LYP-D4 in C-PCM water, in PySCF, 5 runs (2 to 15 atoms): 7 to 311 s each on 4 vCPUs (AMD EPYC).", "search by a learned potential (OrbMol-v2) plus a model of solvation, 3 runs (2 to 8 atoms): 11 to 142 s each on 4 vCPUs (AMD EPYC)."]}